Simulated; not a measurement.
{"what": "The passage of one Li atom through monolayer 1H-MoSe₂ with a vacancy of one Mo and all its six Se neighbours.", "series": ["Metals through monolayer 1H-MoSe₂ with a vacancy of one Mo and all its six Se neighbours (the metal changes)", "Li through openings in monolayer 1H-MoSe₂ (the opening changes)"], "method": "Plane-wave PAW DFT in our DFT code, with a smooth cutoff about 450 eV, Gaussian smearing of 0.01 eV, a dipole correction and a search for lower electronic states at each minimum and top. Structures, and every value that names no other method, are from r²SCAN+rVV10 on Γ alone, at its own lattice constant. The values of HSE06+rVV10, rev-vdW-DF2, RPBE are single points at those structures, and not their own minima or saddles. HSE06's rVV10 has our DFT code's own fitted damping. RPBE has no dispersion. Each value under energies includes the change that r²SCAN+rVV10 gave on a Γ-centred 3×3 k-mesh. The periodic cell is neutral, with one guest, and the sheet free-standing, with no substrate, metal film or field. Energies are static, with no zero-point or thermal terms, and with collinear spin and no spin–orbit coupling.", "search": "The learned potential PET-MAD-S 1.6 proposed the structures: it dropped the atom on up to ten spots of each face (or of one, where they're alike) and put it at 16 random places in the sheet, all within 3.9 Å of the defect's middle. The minima and tops given here were then relaxed in r²SCAN+rVV10, with every atom free and the cell fixed, the tops by a climbing elastic band. The atom was also dropped into the widest channel in r²SCAN+rVV10 itself. The path is the lowest over all those hops, which may be joined through copies by symmetry. Hops that looked far lower than the highest weren't climbed. No path was tried on which the atom stays behind in place of one of the sheet's, so a lower route may exist. The landings and the path were chosen on the coarser k-mesh. In choosing the deepest minimum, one more within 0.15 eV of the lowest was also compared on the finer one.", "lab_check": "The barriers are unchecked, as we found no measured one for a metal's passage through a known opening. Against related measurements, mostly on supported sheets or bulk crystals, r²SCAN+rVV10 missed two of our marks. Taking a top under the free atom's energy plus 0.3 eV as passable, it gave 4 of 5 reported outcomes (3 of them inferred with DFT's help), but not the only one that was blocked, Au at bilayer silica. For K on graphene it gave a binding 46% (0.46 eV) stronger, and a height just over 7% lower, than those on graphite, against marks of 25% and 7%. It met our marks on 6 bond lengths in graphene's holes (1.2% off on average; 4 are EXAFS fits of N-doped carbon powders) and on adatoms' sites and magnetism (5 of 6 right, but not Co's site).", "known_errors": "The search can miss a lower path or minimum. A second one, with other random starts and twice the effort, moved 5 of 58 random cases' barriers by over 0.1 eV: one down by 0.4 eV (53%), and four up by 8 to 14%. Another learned potential led DFT to a barrier over 0.1 eV lower in 2 of 27 (by 4 to 5%), and to such a deeper minimum in 1 of 28 (by 7% of its binding). Cells about twice as large moved 10 barriers by 0.05 eV on average (1.5% of their mean, but 45% of the smallest), and their binding energies by up to 7%, though the cases that depend most on the k-mesh weren't among them. In 4 cases VASP, on the same structures, differed by up to 0.02 eV in the barrier (at most 8%) and up to 0.13 eV in the binding energy (29% of that one).", "definitions": "A minimum counts if the guest has pulled none of the sheet's atoms from its place and lies within 4.7 Å of the defect's axis, or else only where no other was found. A landing is the lowest such one that an atom dropped from that side relaxed into, which can lie within the sheet, or at which the proposed paths stopped at over 2.2 Å from the middle on that side, if the way from there has the same top. A barrier is the path's top over that landing, so it leaves out the energy to get away again afterwards. The binding energy is the free atom's and the empty sheet's, less that of the deepest minimum that counts, which needn't lie on the path. A height is over the sheet's middle plane, as that lies about the atom. The solid metal is bcc Li.", "doubts": ["Some of these results are doubtful; see the notes after them."], "empty_sheet": {"cell": "Mo26Se48", "unstrained_lattice_constant_A": 3.304, "faces_are_alike": true, "widest_straight_channel_radius_to_the_nuclei_A": 3.23, "cell_moment_muB": {"r²SCAN+rVV10": 4.0, "HSE06+rVV10": 4.0, "rev-vdW-DF2": 0.01, "RPBE": 4.0}, "highest_filled_and_lowest_empty_level_from_the_upper_vacuum_eV": {"r²SCAN+rVV10": [-5.34, -5.01], "HSE06+rVV10": [-5.64, -4.82]}, "about": "This is the lowest form that was found from starts near the plain cut. One whose atoms have hopped to other sites could be lower.", "largest_move_as_the_opening_relaxed_A": 0.41}, "free_atom_moment_muB": {"r²SCAN+rVV10": 1.0, "HSE06+rVV10": 1.0, "rev-vdW-DF2": 1.0, "RPBE": 1.0}, "outcome": "A negative barrier means that those single points put the top's structure under the landing's, so that they show no barrier at that structure. In r²SCAN+rVV10 the cell's moment is 1 μB at the upper landing and 5 at the top, so the barrier assumes that the spin changes freely on the way. In r²SCAN+rVV10 the opening holds the atom 1.7 eV more tightly than the perfect sheet does, so getting away costs more than passing.", "energies": {"barrier_from_above_eV": {"r²SCAN+rVV10": -0.02, "HSE06+rVV10": -0.14, "rev-vdW-DF2": 0.04, "RPBE": 0.05}, "binding_energy_eV": {"r²SCAN+rVV10": 3.27, "HSE06+rVV10": 3.15, "rev-vdW-DF2": 3.12, "RPBE": 3.01}, "top_over_the_free_atom_eV": {"r²SCAN+rVV10": -3.21, "HSE06+rVV10": -3.1, "rev-vdW-DF2": -3.16, "RPBE": -3.01}, "top_over_the_deepest_minimum_eV": {"r²SCAN+rVV10": 0.07, "HSE06+rVV10": 0.05, "rev-vdW-DF2": -0.04, "RPBE": 0.0}, "deepest_minimum_over_the_solid_metal_eV": {"r²SCAN+rVV10": -1.65}, "top_over_the_solid_metal_eV": {"r²SCAN+rVV10": -1.59}, "deepest_minimum_over_an_adatom_on_the_perfect_sheet_eV": {"r²SCAN+rVV10": -1.67, "HSE06+rVV10": -1.52, "rev-vdW-DF2": -1.72, "RPBE": -1.93}, "top_over_an_adatom_on_the_perfect_sheet_eV": {"r²SCAN+rVV10": -1.61, "HSE06+rVV10": -1.48, "rev-vdW-DF2": -1.76, "RPBE": -1.92}}, "agreement": {"barrier_from_above": "The 4 functionals span 0.19 eV, and differ in sign.", "binding_energy": "The 4 functionals span 0.26 eV (8% of r²SCAN+rVV10's value), and agree on the sign.", "top_over_the_free_atom": "The 4 functionals span 0.20 eV (6% of r²SCAN+rVV10's value), and agree on the sign."}, "landing_from_above": {"height_A": 1.23, "nearest_neighbours_A": {"Se": [3.06], "Mo": [3.3, 3.31, 3.41, 3.43]}, "guest_hirshfeld_moment_muB": 0.01, "guest_bader_charge_e": 0.9, "largest_move_of_a_sheet_atom_A": 0.25, "cell_moment_muB": {"r²SCAN+rVV10": 1.0, "HSE06+rVV10": 1.0, "rev-vdW-DF2": 1.0, "RPBE": 1.0}, "highest_filled_and_lowest_empty_level_from_the_upper_vacuum_eV": {"r²SCAN+rVV10": [-5.37, -5.18], "HSE06+rVV10": [-5.62, -5.16]}}, "deepest_minimum": {"height_A": 0.85, "nearest_neighbours_A": {"Mo": [3.3, 3.3, 3.3, 3.3, 3.3, 3.3]}, "guest_hirshfeld_moment_muB": 0.06, "guest_bader_charge_e": 0.89, "largest_move_of_a_sheet_atom_A": 0.08, "cell_moment_muB": {"r²SCAN+rVV10": 5.0, "HSE06+rVV10": 1.0, "rev-vdW-DF2": 5.0, "RPBE": 5.0}, "highest_filled_and_lowest_empty_level_from_the_upper_vacuum_eV": {"r²SCAN+rVV10": [-5.36, -5.02], "HSE06+rVV10": [-5.64, -4.92]}}, "top_of_the_path": {"height_A": 1.08, "nearest_neighbours_A": {"Se": [3.24], "Mo": [3.29, 3.33, 3.34, 3.41, 3.43, 3.46]}, "guest_hirshfeld_moment_muB": 0.04, "guest_bader_charge_e": 0.9, "largest_move_of_a_sheet_atom_A": 0.16, "cell_moment_muB": {"r²SCAN+rVV10": 5.0, "HSE06+rVV10": 3.0, "rev-vdW-DF2": 1.0, "RPBE": 1.0}, "highest_filled_and_lowest_empty_level_from_the_upper_vacuum_eV": {"r²SCAN+rVV10": [-5.33, -5.13], "HSE06+rVV10": [-5.62, -4.96]}, "energy_of_bending_the_sheet_alone_eV": 0.14}, "path": {"about": "From above to below, in r²SCAN+rVV10, without the finer mesh. Energies count from the landing from above, and the images' include the smearing's entropy.", "steps": [{"minimum_eV": 0.0, "height_A": 1.23, "nearest_neighbours_A": {"Se": [3.06], "Mo": [3.3, 3.31, 3.41, 3.43]}}, {"hop": "climbed", "top_eV": 0.03, "images_height_A": [1.23, 1.17, 1.08, 1.01, 0.85], "images_eV": [0.0, 0.01, 0.03, -0.02, -0.03], "images_cell_moment_muB": [1.0, 1.0, 5.0, 5.0, 5.0]}, {"minimum_eV": -0.03, "height_A": 0.85, "nearest_neighbours_A": {"Mo": [3.3, 3.3, 3.3, 3.3, 3.3, 3.3]}}, {"hop": "climbed", "top_eV": 0.03, "images_height_A": [0.85, 0.15, -0.51, -1.08, -1.23], "images_eV": [-0.03, 0.01, -0.02, 0.03, 0.0], "images_cell_moment_muB": [5.0, 5.0, 5.0, 1.0, 1.0]}, {"minimum_eV": 0.0, "height_A": -1.23, "nearest_neighbours_A": {"Se": [3.06], "Mo": [3.3, 3.31, 3.41, 3.43]}}], "crosses_this_far_from_the_axis_A": 0.0}, "structures": {"about": "Cartesian positions in Å, from r²SCAN+rVV10, of the guest and of 24 of the sheet's atoms about its way.", "cell": [[14.866, 8.583, 0.0], [-14.866, 8.583, 0.0], [0.0, 0.0, 17.0]], "empty": ["Mo 3.23 -0.29 0.00", "Se 4.89 -0.98 1.68", "Se 4.89 -0.98 -1.68", "Se -2.96 1.71 1.56", "Se -2.96 1.71 -1.56", "Mo -1.33 2.95 0.00", "Se -1.60 4.72 1.68", "Se -1.60 4.72 -1.68", "Mo 1.36 2.97 0.00", "Se 2.98 1.72 1.58", "Se 2.98 1.72 -1.58", "Se 1.60 4.74 1.69", "Se 1.60 4.74 -1.69", "Mo -1.89 -2.66 0.00", "Se 0.00 -3.44 1.58", "Se 0.00 -3.44 -1.58", "Mo 1.86 -2.65 0.00", "Se 3.29 -3.75 1.69", "Se 3.29 -3.75 -1.68", "Se -3.30 -3.76 1.69", "Se -3.30 -3.76 -1.69", "Se -4.89 -0.98 1.68", "Se -4.89 -0.98 -1.68", "Mo -3.22 -0.32 0.00"], "landing_from_above": ["Li -0.01 -0.16 1.23", "Mo 3.18 -0.38 -0.01", "Se 4.88 -1.00 1.68", "Se 4.89 -1.01 -1.69", "Se -2.88 1.65 1.61", "Se -2.95 1.68 -1.60", "Mo -1.35 2.89 -0.03", "Se -1.58 4.70 1.66", "Se -1.60 4.72 -1.68", "Mo 1.35 2.89 -0.03", "Se 2.88 1.65 1.61", "Se 2.95 1.68 -1.60", "Se 1.58 4.70 1.66", "Se 1.60 4.72 -1.68", "Mo -1.91 -2.56 -0.02", "Se 0.00 -3.19 1.62", "Se 0.00 -3.34 -1.61", "Mo 1.91 -2.56 -0.02", "Se 3.31 -3.72 1.67", "Se 3.32 -3.73 -1.69", "Se -3.30 -3.72 1.66", "Se -3.32 -3.73 -1.69", "Se -4.88 -1.00 1.68", "Se -4.89 -1.01 -1.69", "Mo -3.18 -0.38 -0.01"], "deepest_minimum": ["Li 0.00 0.00 0.84", "Mo 3.17 -0.27 -0.02", "Se 4.86 -0.96 1.67", "Se 4.88 -0.96 -1.68", "Se -2.93 1.69 1.60", "Se -2.98 1.72 -1.60", "Mo -1.35 2.88 -0.02", "Se -1.59 4.69 1.66", "Se -1.61 4.71 -1.68", "Mo 1.35 2.89 -0.02", "Se 2.93 1.69 1.60", "Se 2.98 1.72 -1.60", "Se 1.59 4.69 1.67", "Se 1.61 4.71 -1.68", "Mo -1.82 -2.61 -0.02", "Se 0.00 -3.38 1.60", "Se 0.00 -3.45 -1.60", "Mo 1.82 -2.61 -0.02", "Se 3.27 -3.73 1.67", "Se 3.28 -3.75 -1.68", "Se -3.27 -3.73 1.66", "Se -3.28 -3.75 -1.68", "Se -4.86 -0.97 1.67", "Se -4.88 -0.96 -1.68", "Mo -3.17 -0.27 -0.02"], "top_of_the_path": ["Li -0.04 -0.09 1.07", "Mo 3.19 -0.30 -0.03", "Se 4.86 -0.98 1.66", "Se 4.90 -0.98 -1.69", "Se -2.89 1.65 1.61", "Se -2.96 1.69 -1.60", "Mo -1.35 2.88 -0.02", "Se -1.59 4.69 1.66", "Se -1.61 4.71 -1.68", "Mo 1.36 2.89 -0.01", "Se 2.92 1.67 1.60", "Se 2.98 1.71 -1.61", "Se 1.59 4.70 1.67", "Se 1.60 4.72 -1.68", "Mo -1.89 -2.58 -0.01", "Se -0.01 -3.28 1.60", "Se -0.02 -3.40 -1.61", "Mo 1.86 -2.61 -0.03", "Se 3.28 -3.72 1.66", "Se 3.30 -3.75 -1.70", "Se -3.29 -3.72 1.67", "Se -3.31 -3.73 -1.69", "Se -4.87 -0.99 1.68", "Se -4.89 -1.00 -1.69", "Mo -3.18 -0.35 -0.01"]}, "notes_on_the_results": {"doubts": ["The top is a crossing of two electronic states, and not a smooth saddle. Other functionals would put that crossing elsewhere, so their single points there are probably too low."]}, "run_times": ["relaxation with r²SCAN+rVV10 in our DFT code (3 atoms): 7 s on 8 vCPUs (AMD EPYC).", "starting structures, relaxed by the learned potential PET-MAD-S 1.6 (74 atoms): 54 s on 4 vCPUs (AMD EPYC).", "r²SCAN+rVV10 relaxations in our DFT code, with searches for lower electronic states, 22 runs (74 to 75 atoms): 479 to 2,162 s each on 16 vCPUs (AMD EPYC, Intel Xeon).", "a search for resting places and paths, by the learned potential PET-MAD-S 1.6 (75 atoms): 101 s on 8 vCPUs (AMD EPYC).", "r²SCAN+rVV10 climbing elastic band in our DFT code, with a search for lower electronic states at its top, 2 runs (75 atoms): 1,591 to 3,851 s each on 16 vCPUs (AMD EPYC, Intel Xeon).", "single points in our DFT code, with searches for lower electronic states, by r²SCAN+rVV10, rev-vdW-DF2, RPBE, 6 runs (1 to 75 atoms): 48 to 6,574 s each on 16 vCPUs (AMD EPYC, AMD EPYC 9755, Intel Xeon).", "HSE06+rVV10 single point in our DFT code, started from r²SCAN+rVV10's, with searches for lower electronic states, 2 runs (75 atoms): 9,282 to 9,921 s each on 16 vCPUs (Intel Xeon).", "HSE06+rVV10 single point in our DFT code, started from r²SCAN+rVV10's, with searches for lower electronic states, 2 runs (74 to 75 atoms): 154 to 257 s each on one H100.", "single points in our DFT code, with searches for lower electronic states, by r²SCAN+rVV10 (74 atoms): 1,918 s on 16 vCPUs (Intel Xeon).", "HSE06+rVV10 single point in our DFT code, started from r²SCAN+rVV10's, with searches for lower electronic states (1 atoms): 12 s on one H200.", "r²SCAN+rVV10 relaxation of the solid metal in our DFT code (1 atoms): 15 s on 8 vCPUs (AMD EPYC)."]}